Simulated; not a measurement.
{"formula": "CdZn4Se5", "space_group": "R3m", "property": "point defect", "of": {"defect": "interstitial H"}, "method": {"name": "HSE06 supercell at one k-point, with the atoms held where r²SCAN left them after a search in PBEsol, and corrected for its size", "program": "VASP 6.6.1, with our DFT code for the band gap and the permittivities, and pydefect 0.10.1 for the correction", "known_error": "Hydrogen's levels were 0.09 eV from measured ones on average in eight semiconductors."}, "notes": ["Charges from +1 to −1 were calculated, in a supercell of 70 atoms whose images lie 10.7 Å apart. There, at one mean-value k-point, away from Γ, VASP relaxed eleven defect structures with PBEsol, and then, with r²SCAN, the best at each charge that the defect held. A relaxation stops, often at its first step in the second functional, once it is predicted to gain under 4 meV more in the first or 8 meV in the second, and that gain is counted. One that runs out of steps may have up to 50 meV left. The size correction (after Kumagai and Oba) uses a static permittivity of 9.6 to 9.8 by axis.", "Only its likeliest places were calculated, so a lower one may have been missed. Only the nearest neighbours are listed, so longer bonds may be left out.", "The remaining notes are on the crystal's structure and ground state.", "The gap in r²SCAN is typically 20 to 30% too narrow, by our tests."], "caution": "The crystal's structure or ground state is in some doubt; see the notes after the results.", "structure": {"cell": {"a": 4.061, "c": 50.14}, "sites": [["Cd", "3a", 0, 0, 0], ["Zn", "3a", 0, 0, 0.1979], ["Zn", "3a", 0, 0, 0.4018], ["Zn", "3a", 0, 0, 0.5958], ["Zn", "3a", 0, 0, 0.7998], ["Se", "3a", 0, 0, 0.0526], ["Se", "3a", 0, 0, 0.2468], ["Se", "3a", 0, 0, 0.4507], ["Se", "3a", 0, 0, 0.6445], ["Se", "3a", 0, 0, 0.8487]], "relaxed_in": "r²SCAN", "starting_structure": "a calculated one from the Alexandria database"}, "values": {"host_band_gap_eV": 1.91, "stable_charges": [1, -1], "transition_levels": [{"charges": "+1/-1", "above_valence_band_eV": 1.45, "below_conduction_band_eV": 0.45}]}, "ground_state": {"method": "r²SCAN", "program": "our DFT code", "energy_above_hull_meV_per_atom": 17, "magnetic_order": "none"}, "notes_on_the_results": {"notes": ["VASP then ran HSE06 on three of the defect's structures and on the perfect cell, with the atoms held. Those are the states that were stable in r²SCAN or might become so, and the hybrid hasn't tested any other charge. The valence-band top is the perfect cell's highest level, moved by r²SCAN's step from its k-point to the true top, and the gap of 1.9 eV is HSE06's by our DFT code.", "As the Fermi level rises through the gap, the defect's charge goes from +1 to −1. (+1/−1) lies 1.45 eV above the valence-band top and 0.45 eV below the conduction-band bottom. It takes more than one electron at once (negative U), and there the charge 0 lies 0.44 eV higher by a hydrogen-like estimate.", "Counting from the valence-band top, the study from r²SCAN's energies, in the same gap, has (+1/−1) at 1.32 eV.", "At a charge of +1, it has 1 Se at 1.49 Å. At a charge of −1, it has 3 Cd at 2.08 to 2.11 Å.", "The remaining notes are on the crystal's structure and ground state.", "Another structure of this formula, one from the Materials Project in space group I-4m2, lies 8 meV per atom below the crystal."]}, "run_times": {"this_property": ["Our DFT code, r²SCAN single point (10 atoms, 49 k-points): 9 s on 4 vCPUs (AMD EPYC).", "Our DFT code, HSE06 single point (10 atoms, 100 k-points): 84 s on 16 vCPUs (AMD EPYC).", "Our DFT code, r²SCAN single point with band energies (10 atoms, 100 k-points, bands at 4 k-points): 11 s on 4 vCPUs (AMD EPYC).", "Our DFT code, r²SCAN DFPT Γ-point phonons, permittivity and Born charges with their ground state (10 atoms, 121 k-points, further k-points of its own for the field's response): 79 s on 16 vCPUs (AMD EPYC).", "pydefect, finite-size charge corrections, 17 runs: 2 to 5 s each on 4 vCPUs, summing to 41 s.", "Its runs, timed or not, include those on the perfect crystal, and the semilocal search for the defect's structures."]}}